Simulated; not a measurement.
{"formula": "VFe2Ni", "space_group": "P4/mmm", "property": "Bader charges", "method": {"name": "r²SCAN, with Bader's analysis of the density", "program": "our DFT code", "known_error": "In our tests on over 100 crystals, our DFT code's and VASP's mean charges of an element differed by 0.01 e in the median, and by about 0.3 e at most, in perchlorates, where our DFT code's match a calculation with all the electrons."}, "notes": ["A Bader charge is not an oxidation state: in a salt it's usually smaller, and in an alloy it also counts how the atoms share the space.", "Our own script averages the atoms' charges, and gives any maximum of the density on a bond between two like atoms of a non-metal or metalloid to those atoms.", "Electrons between the atoms, as in an electride, count as an atom's unless the density has a maximum there.", "The remaining notes are on the crystal's structure and ground state.", "r²SCAN puts the magnetic metals Cr, Fe and Co too low in energy beside many of their compounds, so one that has been made can seem unstable, most of all where that element is among its competing phases.", "r²SCAN can give a metal moments that are too large, or that the real one lacks, and can choose the wrong order."], "caution": "The crystal's structure or ground state is in some doubt; see the notes after the results.", "values": {"mean_charges_e": {"V": 0.96, "Fe": -0.14, "Ni": -0.68}, "mean_basin_volumes_Å3": {"V": 9.8, "Fe": 12.0, "Ni": 12.8}}, "structure": {"cell": {"a": 3.603, "c": 3.58}, "sites": [["V", "1a", 0, 0, 0], ["Fe", "2e", 0, 0.5, 0.5], ["Ni", "1c", 0.5, 0.5, 0]], "relaxed_in": "r²SCAN", "starting_structure": "a calculated one from the Alexandria database"}, "ground_state": {"method": "r²SCAN", "program": "our DFT code", "energy_above_hull_meV_per_atom": 55, "magnetic_order": "ferrimagnetic"}, "notes_on_the_results": {"notes": ["The remaining notes are on the crystal's structure and ground state.", "Learned potentials relaxed some other structures of this formula and put them higher, and DFT didn't calculate them, so one may still be lower."]}, "run_times": {"this_property": ["Our DFT code, r²SCAN single point with Bader charges (4 atoms, 4,212 k-points, spin-polarised): 76 s on 4 vCPUs (AMD EPYC)."]}}